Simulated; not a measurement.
{"formula": "Ce4WO10", "space_group": "I4/m", "property": "effective masses", "method": {"name": "r²SCAN+U without spin–orbit coupling or phonons, as the bare bands' conductivity masses, averaged over each edge's carriers at 300 K", "program": "The DFT code and BoltzTraP2 26.3.1"}, "notes": ["A carrier's mass is the harmonic mean over directions.", "The distance to the next band is the least at one k-point, among the states within 0.1 eV of the edge.", "A density-of-states mass is that of one band with both spins which would hold as many carriers.", "Spin–orbit coupling on its heavy atoms can change the masses markedly.", "The moments are held in their order, which a real crystal may have lost at 300 K. Another order, even of nearly the same energy, can halve or double a heavy mass.", "These masses can depend strongly on the U, and with the same U two codes differed by a quarter in one of our tests. Real carriers in such a crystal may hop as small polarons, which are left out.", "Coordinates of k are in the reciprocal axes of the conventional cell.", "The remaining notes are on the crystal's structure and ground state.", "The gap in r²SCAN+U may be too narrow, but a U on Mo or W can also open a gap in a crystal that is really a metal.", "The magnetic orders were compared without spin–orbit coupling, which is strong on W, and can change which is lowest.", "r²SCAN+U can choose the wrong magnetic order, or give one to a crystal that really has none."], "caution": "Some of these results are doubtful; see the notes after them.", "structure": {"cell": {"a": 8.451, "c": 5.349}, "sites": [["Ce", "8h", 0.2028, 0.399, 0], ["W", "2a", 0, 0, 0], ["O", "4d", 0, 0.5, 0.25], ["O", "16i", 0.0977, 0.1895, 0.2375]], "relaxed_in": "r²SCAN+U (U = 1 eV on Ce and 3 eV on W)", "starting_structure": "a calculated one from the Alexandria database"}, "values": {"electron_mass_mₑ": 17, "electron_masses_by_direction_mₑ": {"in the ab plane": 18, "along c": 16}, "electron_density_of_states_mass_mₑ": 23, "effective_density_of_conduction_states_at_300_K_per_cm3": 2.9e+21, "conduction_bottom_at": "zone-boundary point k = (0.5, 0, 0.5)", "distance_to_the_next_conduction_band_of_its_spin_eV": 0.0, "distance_to_the_conduction_bottom_of_the_other_spin_eV": 0.03, "hole_mass_mₑ": 6.7, "hole_masses_by_direction_mₑ": {"in the ab plane": 5.1, "along c": 20}, "hole_density_of_states_mass_mₑ": 6.6, "effective_density_of_valence_states_at_300_K_per_cm3": 4.2e+20, "valence_top_at": "zone-boundary point k = (0.5, 0.5, 0)", "distance_to_the_next_valence_band_of_its_spin_eV": 0.05, "distance_to_the_valence_top_of_the_other_spin_eV": 1.14}, "ground_state": {"method": "r²SCAN+U", "program": "dft", "energy_above_hull_meV_per_atom": 116, "magnetic_order": "ferromagnetic"}, "notes_on_the_results": {"notes": ["The conduction band may be cerium's 4f, which r²SCAN misplaces."], "on_the_method": {"known_error": "We have no test on magnets or on bands as narrow as its electrons' and holes', whose masses depend strongly on the functional and the U, and whose real carriers often hop as small polarons."}}, "run_times": {"this_property": ["r²SCAN+U single point with band energies, 6 runs (15 atoms, 256 k-points, spin-polarised): from 35 s (bands at 42 k-points) to 75 s (bands at 320 k-points) on 16 vCPUs, summing to 5.5 min.", "BoltzTraP2, band interpolation and Boltzmann transport (15 atoms, 40 bands, 363 irreducible k-points): 14 s on 4 vCPUs (AMD EPYC).", "Together these used 89 vCPU-minutes."]}}